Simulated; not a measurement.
{"formula": "Ag3Mn2Br8", "space_group": "C2/m", "property": "electric field gradients and quadrupole couplings", "method": {"name": "r²SCAN+U+rVV10 (U = 1.7 eV on Mn)", "program": "dft", "known_error": "In our tests on 74 crystals, none a known magnet or with a U, 83 quadrupole couplings lay typically 10% from the measured ones, but small ones can be far off, and in four salts with nearly degenerate d orbitals Fe's Mössbauer splittings were mostly 1.6 to 3 times too large."}, "notes": ["The gradients are for atoms at rest. Vzz is the tensor's principal value of largest size. A coupling is the size of eQVzz/h, for the isotope's tabulated quadrupole moment Q (Stone, IAEA, INDC(NDS)-0833, 2021). A site's number counts its element's sites in the structure's order.", "The gradients are those of the magnetic state, whose order, uneven filling of the orbitals or slight distortion can give a site a gradient or an asymmetry that the structure's symmetry forbids. Where it makes a site's atoms differ, the largest is given. An NQR line leaves out the hyperfine field of that order, which would split it.", "The remaining notes are on the crystal's structure and ground state.", "r²SCAN+U+rVV10 can choose the wrong magnetic order, or give one to a crystal that really has none."], "caution": "Some of these results are doubtful; see the notes after them.", "structure": {"cell": {"a": 13.286, "b": 7.847, "c": 7.045, "beta": 92.9}, "sites": [["Ag", "2a", 0, 0, 0], ["Ag", "4h", 0, 0.2388, 0.5], ["Mn", "4i", 0.2071, 0, 0.32], ["Br", "4i", 0.139, 0, 0.6522], ["Br", "4i", 0.3927, 0, 0.3189], ["Br", "8j", 0.1208, 0.2463, 0.1531]], "relaxed_in": "r²SCAN+U+rVV10 (U = 1.7 eV on Mn)", "starting_structure": "a calculated one from the Alexandria database"}, "values": {"sites": {"Ag1": {"Vzz_1e21_V_per_m2": 2.05, "asymmetry": 0.43}, "Ag2": {"Vzz_1e21_V_per_m2": -1.01, "asymmetry": 0.71}, "Mn": {"Vzz_1e21_V_per_m2": -2.2, "asymmetry": 0.22, "isotope": "55Mn", "quadrupole_coupling_size_MHz": 17.5, "highest_NQR_line_MHz": 5.21}, "Br1": {"Vzz_1e21_V_per_m2": -6.1, "asymmetry": 0.86, "Vzz_axis": "along b", "isotope": "79Br", "quadrupole_coupling_size_MHz": 45.6, "highest_NQR_line_MHz": 25.4}, "Br2": {"Vzz_1e21_V_per_m2": -16.5, "asymmetry": 0.42, "Vzz_axis": "at 78° to its shortest bond (to Mn)", "isotope": "79Br", "quadrupole_coupling_size_MHz": 123, "highest_NQR_line_MHz": 63.2}, "Br3": {"Vzz_1e21_V_per_m2": -14.0, "asymmetry": 0.93, "Vzz_axis": "at 84° to its shortest bond (to Mn)", "isotope": "79Br", "quadrupole_coupling_size_MHz": 105, "highest_NQR_line_MHz": 59.5}}}, "ground_state": {"method": "r²SCAN+U+rVV10", "program": "dft", "energy_above_hull_meV_per_atom": 79, "magnetic_order": "ferromagnetic"}, "notes_on_the_results": {"notes": ["By Löwdin's projections, Br1's p orbital along the axis of Vzz holds 1.87 electrons, and the two across it 1.83 each on average; Br2's p orbital along the axis of Vzz holds 1.93 electrons, and the two across it 1.81 each on average; Br3's p orbital along the axis of Vzz holds 1.91 electrons, and the two across it 1.79 each on average. These counts move charge from anions to cations, so they compare only between sites with like neighbours, and to about 0.03 electron. In our tests an imbalance of under 0.2 electron followed the gradient poorly.", "At Ag1, Ag2 and Mn, a coarser mesh of k-points may change the gradient by up to a quarter, or by 0.04 × 10²¹ V/m² where it is small.", "Where the asymmetry is near 1, Vzz's sign and axis say little.", "The remaining notes are on the crystal's structure and ground state.", "The electrons with a U may settle in several states, and this is the lowest that a search found in this cell.", "The crystal comes out as a metal with its U, which suits insulators: a U favours moments, and an order of charges or orbitals that would open a gap can be missed."]}, "run_times": {"this_property": ["r²SCAN+U+rVV10 single point with electric field gradients, 2 runs (13 atoms, spin-polarised): 1.8 min (256 k-points) and 3.2 min (560 k-points) on 16 vCPUs (Intel Xeon).", "r²SCAN+U+rVV10 single point (13 atoms, 256 k-points, spin-polarised): 1.9 min on 16 vCPUs (Intel Xeon).", "Together these used 1.8 vCPU-hours."]}}